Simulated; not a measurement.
{"formula": "CuAsO3", "space_group": "R-3", "property": "phonon spectrum", "method": {"name": "harmonic phonons by finite displacements in r²SCAN", "program": "Our DFT code for the forces and phonopy 4.13 for the interpolation, with our own scripts for the force constants and sums", "known_error": "In our tests of r²SCAN, 11 of 136 crystals with a measured structure had an imaginary mode, and in 7 crystals whose lowest mode was at 20i to 73i cm⁻¹, VASP's lay within 9 cm⁻¹ of it."}, "notes": ["The force constants are from frozen waves at 4 distinct wavevectors, on a superlattice that is at least 9 Å across. The softest waves were calculated again with more k-points.", "The electrons are smeared by 0.15 eV, which weakens any anomaly that comes from the Fermi surface.", "The zone's boundary is listed only where a wave doubles the cell.", "In a metal an imaginary mode can depend on the functional: in our test on a compound without moments, one of about 70i cm⁻¹ in r²SCAN was a real 75 in PBEsol.", "The k-points can move a metal's low modes far: in our tests a denser mesh raised one by half in one metal, and made a large imaginary one real in another.", "The dispersion's lines are in the reciprocal axes of the conventional cell, and run from Γ up to the wave that doubles the primitive cell. A point with * is interpolated, which is least sure for the lowest branches, and can make a real mode imaginary. On a superlattice under 10 Å across, a low mode with * can be off by half or more, as one was in our test of HfVGe.", "A negative frequency is an imaginary one.", "Wavevectors q are in the reciprocal axes of the conventional cell.", "The remaining notes are on the crystal's structure and ground state.", "r²SCAN binds monovalent Cu in oxides too weakly against divalent Cu and the metal, by about 0.1 eV for each Cu atom in our test against measurement. So it makes Cu₂O unstable against CuO and Cu, though the real one is stable.", "r²SCAN puts Cu's and Ag's filled d levels too high, so such a compound's gap is typically 0.8 to 1.5 eV too narrow, and can close."], "caution": "Some of these results are doubtful; see the notes after them.", "structure": {"cell": {"a": 4.955, "c": 14.847}, "sites": [["Cu", "6c", 0, 0, 0.1187], ["As", "6c", 0, 0, 0.3359], ["O", "18f", 0.0039, 0.3807, 0.93]], "relaxed_in": "r²SCAN", "starting_structure": "a calculated one from the Open Quantum Materials Database"}, "values": {"has_imaginary_modes": true, "most_imaginary_frequency_cm-1": -39, "most_imaginary_at": "q = (0, 0, 3/2)", "highest_frequency_cm-1": 674, "optical_frequencies_at_gamma_cm-1": [66, 66, 119, 119, 170, 170, 190, 283, 283, 335, 335, 381, 381, 384, 385, 449, 449, 463, 463, 554, 555, 558, 558, 582, 639, 665, 665], "frequencies_at_zone_boundary_cm-1": {"q = (0, 0, 3/2)": [-39, -39, 64, 98, 113, 119, 119, 172, 172, 188, 286, 286, 336, 336, 379, 381, 381, 385, 441, 441, 469, 469, 552, 559, 567, 567, 621, 642, 663, 663], "q = (0, 1/2, 1)": [54, 62, 84, 105, 109, 123, 123, 158, 184, 256, 291, 293, 318, 340, 341, 354, 390, 394, 444, 459, 501, 527, 552, 560, 567, 570, 593, 635, 651, 671], "q = (1/2, 0, 1/2)": [56, 59, 74, 105, 113, 124, 127, 155, 177, 259, 284, 296, 317, 338, 344, 357, 388, 403, 445, 458, 500, 533, 550, 553, 553, 558, 596, 643, 656, 668]}, "dispersion_cm-1": {"(ζ, 0, 0)": {"ζ = 0": [0, 0, 0, 66, 66, 119, 119, 170, 170, 190, 283, 283, 335, 335, 381, 381, 384, 385, 449, 449, 463, 463, 554, 555, 558, 558, 582, 639, 666, 666], "ζ = 3/4*": [59, 62, 63, 83, 117, 124, 131, 151, 188, 194, 286, 290, 339, 345, 362, 365, 386, 387, 440, 460, 480, 485, 548, 557, 562, 586, 601, 637, 660, 666], "ζ = 1*": [-34, -34, 59, 87, 106, 119, 119, 172, 172, 189, 285, 285, 336, 336, 380, 381, 381, 385, 442, 442, 468, 468, 552, 558, 565, 565, 609, 644, 664, 664], "ζ = 3/2": [54, 62, 84, 105, 109, 123, 123, 158, 184, 256, 291, 293, 318, 340, 341, 354, 390, 394, 444, 459, 501, 527, 552, 560, 567, 570, 593, 635, 651, 671]}, "(ζ, ζ, 0)": {"ζ = 0": [0, 0, 0, 66, 66, 119, 119, 170, 170, 190, 283, 283, 335, 335, 381, 381, 384, 385, 449, 449, 463, 463, 554, 555, 558, 558, 582, 639, 666, 666], "ζ = 1/8*": [-25, 53, 56, 68, 113, 118, 127, 155, 177, 200, 286, 287, 337, 352, 367, 371, 375, 390, 445, 460, 469, 483, 546, 558, 567, 570, 574, 642, 660, 667], "ζ = 1/3*": [55, 62, 92, 103, 120, 122, 139, 150, 182, 272, 276, 284, 325, 326, 357, 361, 371, 407, 446, 463, 513, 520, 541, 549, 559, 576, 599, 642, 647, 674], "ζ = 1/2": [54, 62, 84, 105, 109, 123, 123, 158, 184, 256, 291, 293, 318, 340, 341, 354, 390, 394, 444, 459, 501, 527, 552, 560, 567, 570, 593, 635, 651, 671]}, "(0, 0, ζ)": {"ζ = 0": [0, 0, 0, 66, 66, 119, 119, 170, 170, 190, 283, 283, 335, 335, 381, 381, 384, 385, 449, 449, 463, 463, 554, 555, 558, 558, 582, 639, 666, 666], "ζ = 3/4*": [-28, -28, 52, 78, 96, 119, 119, 171, 171, 189, 284, 284, 336, 336, 381, 381, 381, 384, 444, 444, 467, 467, 553, 558, 562, 562, 600, 643, 664, 664], "ζ = 3/2": [-39, -39, 64, 98, 113, 119, 119, 172, 172, 188, 286, 286, 336, 336, 379, 381, 381, 385, 441, 441, 469, 469, 552, 559, 567, 567, 621, 642, 663, 663]}}, "density_of_states": {"bin_width_cm-1": 40, "percent_of_modes": [1, 9, 7, 9, 5, 1, 1, 7, 10, 8, 1, 8, 4, 8, 9, 2, 8], "percent_imaginary": 0.3}, "mean_frequency_cm-1": null, "zero_point_energy_meV_per_atom": null, "vibrational_entropy_J_per_K_mol_atoms": null, "isochoric_heat_capacity_J_per_K_mol_atoms": null}, "ground_state": {"method": "r²SCAN", "program": "our DFT code", "energy_above_hull_meV_per_atom": 141, "magnetic_order": "none"}, "notes_on_the_results": {"notes": ["There are imaginary modes at 1 of the 4 wavevectors that were calculated. The lowest calculated mode is 39i cm⁻¹ at q = (0, 0, 3/2). It has 41% of its kinetic energy on As, 33% on Cu and 27% on O, and moves the atoms mostly perpendicular to c. So the crystal, as calculated, would distort at 0 K, unless zero-point motion prevents it. Heat can make such a structure stable, which harmonic phonons can't show.", "The sums over the modes don't count as values, since they need every mode to be real. With every imaginary mode, which is 0.3% of all, taken as a real one of the same size, the sums over the zone give a mean frequency of 355 cm⁻¹, a zero-point energy of 66.0 meV per atom, and at 298 K an entropy of 20.8 and a heat capacity of 19.0 J/(K·mol of atoms). The lowest gap in the spectrum runs from 300 to 317 cm⁻¹.", "It's calculated as a metal, without LO–TO splitting, so if the real crystal has a gap, the top of each band of modes may be too low.", "The remaining notes are on the crystal's structure and ground state.", "Learned potentials relaxed some other structures of this formula and put them higher, and DFT didn't calculate them, so one may still be lower."]}, "run_times": {"this_property": ["Our DFT code, r²SCAN single point (10 atoms, 648 k-points): 17 s on 4 vCPUs (AMD EPYC).", "Our DFT code, r²SCAN single point, 53 runs: from 13 s (10 atoms, 1,568 k-points) to 79 s (20 atoms, 784 k-points) on 16 vCPUs (AMD EPYC), summing to 31 min.", "phonopy, phonon spectrum and thermal properties from given force constants (10 atoms): 2 s on 4 vCPUs (AMD EPYC).", "phonopy, phonon density of states from given force constants (10 atoms): 2 s on 4 vCPUs (AMD EPYC).", "phonopy, phonon dispersion from given force constants (10 atoms): 2 s on 4 vCPUs (AMD EPYC).", "Together these used 8.2 vCPU-hours."]}}